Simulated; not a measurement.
{"formula": "Bi2O2(SO4)", "space_group": "C2/c", "property": "Bader charges", "method": {"name": "r²SCAN, with Bader's analysis of the density", "program": "our DFT code", "known_error": "In our tests on over 100 crystals, our DFT code's and VASP's mean charges of an element differed by 0.01 e in the median, and by about 0.3 e at most, in perchlorates, where our DFT code's match a calculation with all the electrons."}, "notes": ["Sites are numbered by element in the order of the structure's list, and are given only where an element's atoms differ by 0.05 e or more.", "A Bader charge is not an oxidation state: in a salt it's usually smaller, and in an alloy it also counts how the atoms share the space.", "Our own script averages the atoms' charges, and gives any maximum of the density on a bond between two like atoms of a non-metal or metalloid to those atoms.", "The values leave out spin–orbit coupling.", "The remaining notes are on the crystal's structure and ground state.", "With spin–orbit coupling a gap in r²SCAN is usually too narrow, so it needn't be nearer the real one than the gap without."], "values": {"mean_charges_e": {"Bi": 2.05, "S": 4.08, "O": -1.36}, "charges_of_unlike_sites_e": {"O1": -1.41, "O2": -1.43, "O3": -1.25}, "mean_basin_volumes_Å3": {"Bi": 17.5, "S": 3.4, "O": 13.3}}, "structure": {"cell": {"a": 14.228, "b": 4.229, "c": 8.189, "beta": 106.65}, "sites": [["Bi", "8f", 0.1678, -0.0116, 0.0835], ["S", "4e", 0, 0.45, 0.25], ["O", "8f", 0.0084, 0.2461, 0.4006], ["O", "8f", 0.09, 0.3559, 0.7825], ["O", "8f", 0.2481, 0.4734, 0.6221]], "relaxed_in": "r²SCAN", "starting_structure": "a calculated one from the Open Quantum Materials Database"}, "ground_state": {"method": "r²SCAN", "program": "our DFT code", "energy_above_hull_meV_per_atom": 0, "magnetic_order": "none"}, "notes_on_the_results": {"notes": ["The remaining notes are on the crystal's structure and ground state.", "Without spin–orbit coupling, a wide gap in r²SCAN of an oxide of Bi is typically within about 10% of the measured edge of absorption."]}, "run_times": {"this_property": ["Our DFT code, r²SCAN single point with Bader charges (18 atoms, 200 k-points): 8 s on 16 vCPUs (AMD EPYC)."]}}